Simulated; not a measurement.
{"formula": "K2S2", "space_group": "P6_3/mmc", "property": "effective masses", "method": {"name": "r²SCAN+rVV10 without spin–orbit coupling or phonons, as the bare bands' conductivity masses, averaged over each edge's carriers at 300 K", "program": "The DFT code and BoltzTraP2 26.3.1", "known_error": "In our tests against HSE06 with spin–orbit coupling, r²SCAN's mean masses were 8% off for the electrons of 12 semiconductors and 13% off for the holes of nine, which were mostly too light."}, "notes": ["A carrier's mass is the harmonic mean over directions.", "The distance to the next band is the least at one k-point, among the states within 0.1 eV of the edge.", "The remaining notes are on the crystal's structure and ground state.", "The gap in r²SCAN+rVV10 is typically 20 to 30% too narrow, by our tests."], "structure": {"cell": {"a": 5.039, "c": 10.597}, "sites": [["K", "2a", 0, 0, 0], ["K", "2c", "1/3", "2/3", 0.25], ["S", "4f", "1/3", "2/3", 0.6488]], "relaxed_in": "r²SCAN+rVV10", "starting_structure": "a calculated one from the Alexandria database"}, "values": {"electron_mass_mₑ": 0.74, "electron_masses_by_direction_mₑ": {"in the ab plane": 0.86, "along c": 0.57}, "electron_density_of_states_mass_mₑ": 0.71, "effective_density_of_conduction_states_at_300_K_per_cm3": 1.5e+19, "conduction_bottom_at": "Γ", "distance_to_the_next_conduction_band_eV": 0.87, "hole_mass_mₑ": 1.7, "hole_masses_by_direction_mₑ": {"in the ab plane": 2.3, "along c": 1.1}, "hole_density_of_states_mass_mₑ": 2.6, "effective_density_of_valence_states_at_300_K_per_cm3": 1.1e+20, "valence_top_at": "Γ", "distance_to_the_next_valence_band_eV": 0.0}, "ground_state": {"method": "r²SCAN+rVV10", "program": "dft", "energy_above_hull_meV_per_atom": 8, "magnetic_order": "none"}, "notes_on_the_results": {"notes": ["Two bands meet at the valence top, to within 5 meV.", "The remaining notes are on the crystal's structure and ground state.", "The crystal lies 8 meV per atom above another structure of this formula, one from the Materials Project in space group P-62m."]}, "run_times": {"this_property": ["r²SCAN+rVV10 single point with band energies (8 atoms, 75 k-points, bands at 30 k-points): 6 s on 4 vCPUs (Intel Xeon).", "r²SCAN+rVV10 single point with band energies, 4 runs (8 atoms, 75 k-points): from 5 s to 10 s (both of those: bands at 320 k-points) on 16 vCPUs, summing to 30 s.", "BoltzTraP2, band interpolation and Boltzmann transport (8 atoms, 5 bands, 221 irreducible k-points): 4 s on 4 vCPUs (AMD EPYC).", "Together these used 8.7 vCPU-minutes."]}}